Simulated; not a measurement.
{"formula": "MgHg2S3", "space_group": "Imm2", "property": "point defect", "of": {"defect": "La on Hg's site"}, "method": {"name": "r²SCAN+rVV10 supercell at one k-point, searched from several starting structures in PBEsol, corrected for its size, and set against HSE06's band edges", "program": "VASP 6.6.1, with our DFT code for the band edges and the permittivity, and pydefect 0.10.1 for the correction"}, "notes": ["Charges from +1 to −1 were calculated, in a supercell of 48 atoms whose images lie 10.1 Å apart. There, at one mean-value k-point, away from Γ, VASP relaxed ten defect structures with PBEsol, and then, with r²SCAN+rVV10, the best at each charge that the defect held. A relaxation stops, often at its first step in the second functional, once it is predicted to gain under 4 meV more in the first or 8 meV in the second, and that gain is counted. One that runs out of steps may have up to 50 meV left. The size correction (after Kumagai and Oba) uses a static permittivity of 13.0 to 15.6 by axis.", "Only the nearest neighbours are listed, so longer bonds may be left out.", "The remaining notes are on the crystal's structure and ground state.", "Without spin–orbit coupling, a narrow gap in r²SCAN+rVV10 of a compound of Sb, Te, Hg or Tl can be too wide as well as too narrow."], "caution": "Some of these results are doubtful; see the notes after them.", "values": {"stable_charges": null, "transition_levels": null, "formation_energy_with_fermi_level_at_valence_band_top_eV": null, "formation_energy_with_fermi_level_in_mid_gap_eV": null}, "structure": {"cell": {"a": 4.125, "b": 12.313, "c": 5.781}, "sites": [["Mg", "2a", 0, 0, 0], ["Hg", "4d", 0, 0.3348, 0.0057], ["S", "2b", 0, 0.5, 0.2739], ["S", "4d", 0, 0.161, 0.2455]], "relaxed_in": "r²SCAN+rVV10", "starting_structure": "a calculated one from the Alexandria database"}, "ground_state": {"method": "r²SCAN+rVV10", "program": "our DFT code", "energy_above_hull_meV_per_atom": 54, "magnetic_order": "none"}, "notes_on_the_results": {"notes": ["The band edges are HSE06's, by our DFT code, 1.5 eV apart. Aligned by the mean electrostatic potential, HSE06's valence-band top lies 0.36 eV below r²SCAN+rVV10's, and its conduction-band bottom 0.25 eV above r²SCAN+rVV10's, whose gap is 0.93 eV with the supercell's settings. These values leave out spin–orbit coupling, which narrows the ground state's gap by 0.02 eV. Unless it is said below, a deep level stays put while those edges move, so its depth changes by that edge's shift.", "The defect's levels aren't settled, since at a charge of −1 the whole cell rearranged. Started from the same rearrangement, the perfect supercell gains nothing that matters in PBEsol, so the rearrangement is the defect's own, and reaches too far for this cell.", "The study goes on without counting those runs of the defect, so none of the numbers below is settled. That leaves no calculated state at a charge of −1, though one there may be stable. It may lie far lower, so any formation energy below may be far too high, and any charge beyond those that were calculated is a guess. As the Fermi level rises through the gap, the defect's charge goes from +1 to 0. (+1/0) is shallow: no deeper state of its electron was found, and a hydrogen-like model with a calculated band mass of 0.15 free-electron masses binds it by roughly 0.01 eV.", "At a charge of +1, it has 4 S at 2.74 Å, where Hg had 4 S at 2.55 Å.", "Formation energy, not settled: 0.94 eV with the Fermi level in mid-gap (0.17 eV at the valence-band top and 1.70 eV at the conduction-band bottom), under the conditions of growth that favour the defect most, with chemical potentials, counted from the elements at 0 K, of −5.62 eV for La and 0.00 eV for Hg, in equilibrium with elemental Hg, solid HgS from the Materials Project and solid La₂S₃ from the Materials Project. These energies put the crystal 54 meV per atom above its competing phases of other formulas, so it is taken as level with them, which narrows the chemical potentials' range or fixes them.", "Where La has a partly filled d or f shell, its levels are less sure, since r²SCAN misplaces such a shell. At a charge of −1 the extra electrons spread widely from each of the search's usual starting structures that settled in PBEsol, whose conduction band lies too low. So three distorted starting structures were relaxed again at a k-point where that band lies 0.56 eV higher. The lowest structure that kept those electrons localised was relaxed in r²SCAN+rVV10 at the usual k-point, but gave no such state there. A DX centre isn't ruled out.", "These further numbers aren't settled. A state at a charge of −1 isn't counted, since the whole cell rearranged. If it is counted, then by r²SCAN+rVV10's own states, at +1 and −1, the uncounted state at a charge of −1 misses being stable by 1.11 eV.", "Another form of this crystal is 1 meV per atom lower, so this one may be unstable to a distortion that this supercell can't hold."], "on_the_method": {"known_error": "Twenty donors' levels were 0.15 eV from measured ones on average, but the seven deeper than 0.1 eV were 0.4 off and the worst 1.4; formation energies were 0.5 eV off for Schottky and Frenkel pairs, nearly all in halides, and a like calculation of neutral oxygen vacancies was 0.8 eV off."}}, "run_times": {"this_property": ["Our DFT code, r²SCAN single point, 2 runs (6 atoms): 4 s (64 k-points) and 12 s (243 k-points) on 4 vCPUs (Intel Xeon 6975P-C).", "Our DFT code, r²SCAN single point with band energies (6 atoms, 144 k-points, bands at 162 k-points): 7 s on 16 vCPUs (AMD EPYC).", "Our DFT code, r²SCAN single point with band energies (6 atoms, 144 k-points, bands at 4 k-points): 7 s on 4 vCPUs (Intel Xeon Platinum 8488C).", "Our DFT code, HSE06 single point (6 atoms, 135 k-points): 48 s on 16 vCPUs (AMD EPYC).", "Our DFT code, r²SCAN single point with band energies (6 atoms, 135 k-points, bands at 4 k-points): 10 s on 4 vCPUs (AMD EPYC).", "Our DFT code, r²SCAN DFPT Γ-point phonons, permittivity and Born charges with their ground state (6 atoms, 144 k-points, 972-point k-mesh for the density and further k-points of its own for the field's response): 58 s on 16 vCPUs (AMD EPYC).", "pydefect, finite-size charge corrections, 10 runs: 2 to 3 s each on 4 vCPUs (AMD EPYC), summing to 26 s.", "Its runs, timed or not, include those on the perfect crystal, and any on an element, but not those behind its hull of competing phases."]}}